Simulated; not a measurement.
{"formula": "C26H18F8N4O8", "space_group": "P-1", "property": "spin–orbit splittings at the band edges", "method": {"name": "r²SCAN with spin–orbit coupling", "program": "dft", "known_error": "In our tests on 11 semiconductors with no atom heavier than tellurium, r²SCAN's split-off energies were typically 5% under the measured ones (in Carrier and Wei, arXiv:cond-mat/0403409), while its gaps are usually too narrow, and its spin splittings have had only one test against measurement (Sakano et al., arXiv:1205.3005)."}, "notes": ["The bands, and so the gap, were made self-consistent with spin–orbit coupling, with no atom moved.", "The crystal has an inversion, which with time reversal keeps every level twofold, so no band's spins are split.", "Coordinates of k are in the reciprocal axes of the conventional cell.", "The remaining notes are on the crystal's structure and ground state.", "In a crystal of molecules, the gap in r²SCAN+rVV10 was typically 35 to 45% narrower than by G₀W₀ in our tests."], "structure": {"cell": {"a": 6.944, "b": 9.612, "c": 9.495, "alpha": 92.73, "beta": 109.34, "gamma": 89.24}, "sites": [["C", "2i", 0.0346, 0.3023, 0.4776], ["C", "2i", 0.0718, 0.5613, 0.5085], ["C", "2i", 0.1646, 0.8894, 0.4574], ["C", "2i", 0.1912, 0.8743, 0.6947], ["C", "2i", 0.1981, 0.3541, 0.9729], ["C", "2i", 0.2196, 0.4973, 0.9724], ["C", "2i", 0.2389, 0.1309, 0.1146], ["C", "2i", 0.2723, 0.2833, 0.1046], ["C", "2i", 0.2867, 0.9949, 0.5376], ["C", "2i", 0.318, 0.5777, 0.1013], ["C", "2i", 0.3472, 0.7337, 0.1011], ["C", "2i", 0.3712, 0.3635, 0.2341], ["C", "2i", 0.3929, 0.5064, 0.2327], ["H", "2i", 0.0997, 0.3035, 0.3877], ["H", "2i", 0.1256, 0.5623, 0.4125], ["H", "2i", 0.1579, 0.2819, 0.5811], ["H", "2i", 0.1123, 0.8636, 0.3392], ["H", "2i", 0.1686, 0.8399, 0.7947], ["H", "2i", 0.2057, 0.5511, 0.6077], ["H", "2i", 0.2347, 0.949, 0.0169], ["H", "2i", 0.3595, 0.0779, 0.502], ["H", "2i", 0.3803, 0.0553, 0.7674], ["O", "2i", 0.2016, 0.0873, 0.2212], ["O", "2i", 0.2001, 0.7993, 0.0141], ["O", "2i", 0.2576, 0.0544, 0.0023], ["O", "2i", 0.4879, 0.2178, 0.8144], ["N", "2i", 0.106, 0.8162, 0.5578], ["N", "2i", 0.3018, 0.9828, 0.6841], ["F", "2i", 0.0959, 0.2878, 0.8437], ["F", "2i", 0.142, 0.5568, 0.8406], ["F", "2i", 0.4507, 0.3032, 0.3649], ["F", "2i", 0.4832, 0.5753, 0.363]], "relaxed_in": "r²SCAN+rVV10", "starting_structure": "a measured one from the Crystallography Open Database"}, "values": {"r²SCAN_gap_without_the_coupling_eV": 3.48, "r²SCAN_gap_with_the_coupling_eV": 3.48, "valence_top_at": "zone-boundary point k = (0, 0.5, −0.5)", "conduction_bottom_at": "zone-boundary point k = (0, 0.5, −0.5)", "valence_spin_splitting_meV": 0, "valence_spin_splitting_coefficient_α_eV_Å": 0, "conduction_spin_splitting_meV": 0, "conduction_spin_splitting_coefficient_α_eV_Å": 0}, "ground_state": {"method": "r²SCAN+rVV10", "program": "dft", "energy_above_hull_meV_per_atom": 287, "magnetic_order": "none"}, "notes_on_the_results": {"notes": ["Without the coupling, neither edge is a threefold level that lies clear of the other bands, so no split-off energy is given.", "The remaining notes are on the crystal's structure and ground state.", "Its volume ends 7% smaller than in the measured structure from which it began. The calculation leaves out thermal and zero-point expansion."]}, "run_times": {"this_property": ["r²SCAN single point, 2 runs (64 atoms): 16 s (24 k-points) and 40 s (72 k-points) on 16 vCPUs (Intel Xeon).", "r²SCAN single point with band energies, 2 runs (64 atoms, 24 k-points): 21 s (bands at 16 k-points) and 35 s (bands at 77 k-points) on 16 vCPUs (Intel Xeon).", "r²SCAN+SOC single point with band energies (64 atoms, 24 k-points, with a search for the band edges over many further k-points): 68 s on 16 vCPUs (Intel Xeon).", "Together these used 48 vCPU-minutes."]}}